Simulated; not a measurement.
{"series": "Ions by the loss of Me from M(EtCp)Me, in the gas", "what_changes": "the central atom, M", "about": "These values are gathered from the members' own records, and the series may have further members that aren't given here. A pair of members is compared in the methods that have both. The methods disagree on it if two put it in opposite orders, each by more than any stated margin, and it's otherwise too close to tell if one is within that margin. Signs are counted likewise. A percentage is null where the mean size is within the margin. Agreement between methods doesn't show that they're right.", "quantities": [{"quantity": "the threshold at 0 K of dissociative attachment, with the electron on what is lost, in eV", "methods_and_checks": ["A threshold is the least energy that an electron has to bring for the parts at rest, with no barrier or resonance calculated, and a negative one means that the step gives out energy. Single points in PySCF, in a triple-zeta basis with diffuse functions (quadruple zeta for CCSD(T)), on ωB97X-D3(BJ) structures, with a shared spin–orbit shift and, unless the value is vertical, zero-point energy. A member may never have been made. Each ion has the lowest form that any start reached. Other isomers weren't searched for, and may lie lower. Thresholds of attachment aren't checked against measurements."], "members": [{"member": "e⁻ + Ru(EtCp)Me → Ru(EtCp) + CH3⁻", "ωB97M-V": 2.91, "PBE0-D3(BJ)": 3.01, "r²SCAN-D4": 3.07, "B2GP-PLYP-D3(BJ)": 3.07}, {"member": "e⁻ + Al(EtCp)Me → Al(EtCp) + CH3⁻", "ωB97M-V": 0.91, "PBE0-D3(BJ)": 1.21, "r²SCAN-D4": 1.28, "B2GP-PLYP-D3(BJ)": 1.06, "CCSD(T)": 0.96}, {"member": "e⁻ + Ga(EtCp)Me → Ga(EtCp) + CH3⁻", "ωB97M-V": 0.23, "PBE0-D3(BJ)": 0.43, "r²SCAN-D4": 0.43, "B2GP-PLYP-D3(BJ)": 0.32}, {"member": "e⁻ + In(EtCp)Me → In(EtCp) + CH3⁻", "ωB97M-V": 0.19, "PBE0-D3(BJ)": 0.34, "r²SCAN-D4": 0.36, "B2GP-PLYP-D3(BJ)": 0.19}], "agreement": {"margin": 0.05, "all methods": {"on_each_member's_sign": {"agree": 4, "disagree": 0}, "on_each_pair's_order": {"agree": 5, "disagree": 0, "too_close_to_tell": 1}}, "PBE0-D3(BJ) against ωB97M-V": {"on_each_member's_sign": {"agree": 4, "disagree": 0}, "on_each_pair's_order": {"agree": 5, "disagree": 0, "too_close_to_tell": 1}, "mean_difference": 0.187, "mean_absolute_difference_as_percent_of_the_mean_size": 17.7, "mean_absolute_difference_in_changes_between_members_as_percent_of_their_mean_size": 7.4}, "r²SCAN-D4 against ωB97M-V": {"on_each_member's_sign": {"agree": 4, "disagree": 0}, "on_each_pair's_order": {"agree": 5, "disagree": 0, "too_close_to_tell": 1}, "mean_difference": 0.225, "mean_absolute_difference_as_percent_of_the_mean_size": 21.2, "mean_absolute_difference_in_changes_between_members_as_percent_of_their_mean_size": 7.5}, "B2GP-PLYP-D3(BJ) against ωB97M-V": {"on_each_member's_sign": {"agree": 4, "disagree": 0}, "on_each_pair's_order": {"agree": 5, "disagree": 0, "too_close_to_tell": 1}, "mean_difference": 0.1, "mean_absolute_difference_as_percent_of_the_mean_size": 9.4, "mean_absolute_difference_in_changes_between_members_as_percent_of_their_mean_size": 6.1}}}, {"quantity": "the threshold at 0 K of dissociative ionisation, in eV", "methods_and_checks": ["A threshold is the least energy that an electron has to bring for the parts at rest, with no barrier or resonance calculated, and a negative one means that the step gives out energy. Single points in PySCF, in a triple-zeta basis with diffuse functions (quadruple zeta for CCSD(T)), on ωB97X-D3(BJ) structures, with a shared spin–orbit shift and, unless the value is vertical, zero-point energy. A member may never have been made. Each ion has the lowest form that any start reached. Other isomers weren't searched for, and may lie lower. The check that follows covers only the members that are marked as within it. On 16 measured thresholds of dissociative ionisation (of halomethanes, three hydrides and three carbonyls), ωB97M-V is off by a mean of 0.25 eV (2.1%), which passes the limit of 3% that was set beforehand, as do its trends."], "members": [{"member": "e⁻ + Ru(EtCp)Me → Ru(EtCp)⁺ + CH3 + 2 e⁻", "ωB97M-V": 8.49, "PBE0-D3(BJ)": 8.44, "r²SCAN-D4": 8.46, "B2GP-PLYP-D3(BJ)": 8.41}, {"member": "e⁻ + Al(EtCp)Me → Al(EtCp)⁺ + CH3 + 2 e⁻", "ωB97M-V": 8.46, "PBE0-D3(BJ)": 8.41, "r²SCAN-D4": 8.3, "B2GP-PLYP-D3(BJ)": 8.38, "CCSD(T)": 8.47}, {"member": "e⁻ + Ga(EtCp)Me → Ga(EtCp)⁺ + CH3 + 2 e⁻", "ωB97M-V": 8.08, "PBE0-D3(BJ)": 8.08, "r²SCAN-D4": 8.12, "B2GP-PLYP-D3(BJ)": 8.09}], "agreement": {"margin": 0.05, "all methods": {"on_each_member's_sign": {"agree": 3, "disagree": 0}, "on_each_pair's_order": {"agree": 2, "disagree": 0, "too_close_to_tell": 1}}, "PBE0-D3(BJ) against ωB97M-V": {"on_each_member's_sign": {"agree": 3, "disagree": 0}, "on_each_pair's_order": {"agree": 2, "disagree": 0, "too_close_to_tell": 1}, "mean_difference": -0.0333, "mean_absolute_difference_as_percent_of_the_mean_size": 0.4, "mean_absolute_difference_in_changes_between_members_as_percent_of_their_mean_size": 12.2}, "r²SCAN-D4 against ωB97M-V": {"on_each_member's_sign": {"agree": 3, "disagree": 0}, "on_each_pair's_order": {"agree": 2, "disagree": 0, "too_close_to_tell": 1}, "mean_difference": -0.05, "mean_absolute_difference_as_percent_of_the_mean_size": 0.9, "mean_absolute_difference_in_changes_between_members_as_percent_of_their_mean_size": 48.8}, "B2GP-PLYP-D3(BJ) against ωB97M-V": {"on_each_member's_sign": {"agree": 3, "disagree": 0}, "on_each_pair's_order": {"agree": 2, "disagree": 0, "too_close_to_tell": 1}, "mean_difference": -0.05, "mean_absolute_difference_as_percent_of_the_mean_size": 0.7, "mean_absolute_difference_in_changes_between_members_as_percent_of_their_mean_size": 22.0}}}]}